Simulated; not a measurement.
{"formula": "Co3Si", "space_group": "I4/mcm", "property": "magnetocrystalline anisotropy and orbital moments", "method": {"name": "r²SCAN with spin–orbit coupling, in the projected form, by second variation, summed by tetrahedra, without the spins' canting", "program": "dft", "known_error": "On 20 ferromagnetic metals in our tests, given their measured structures and orders, it had the measured easy direction for 16 and the anisotropy constant within a factor of two for 10, but another order can reverse its sign. r²SCAN has no unique form for spins that can tilt. On 60 random magnets with small cells, in the DFT code but with smearing, older PAW data and coarser k-meshes, the spin–orbit part in its multicollinear form, which we trust less, differed from the projected form's by a median of 21%, and had the other sign for 6."}, "notes": ["The anisotropy field is 2K/M, the magnetic hardness is √(K/μ₀M²), and the bound on the energy product is for a coercivity as large as that field.", "The anisotropy is for 0 K, and includes the dipolar energy. We haven't tested the orbital moments against measurements.", "The remaining notes are on the crystal's structure and ground state.", "r²SCAN puts the magnetic metals Cr, Fe and Co too low in energy beside many of their compounds, so one that has been made can seem unstable, most of all where that element is among its competing phases.", "r²SCAN can give a metal moments that are too large, or that the real one lacks, and can choose the wrong order."], "caution": "The crystal's structure or ground state is in some doubt; see the notes after the results.", "values": {"anisotropy_constant_MJ_per_m3": 0.33, "anisotropy_energy_meV_per_magnetic_atom": 0.029, "easy_axis": "c", "direction_is_clear_of_the_k_point_error": true, "anisotropy_field_T": 3.1, "magnetic_hardness_parameter": 2.38, "bound_on_the_energy_product_kJ_per_m3": 15, "spin_magnetisation_T": 0.27, "orbital_moments_μB": {"spins along c": {"Co1": 0.052, "Co2": 0.065}, "spins along a": {"Co1": 0.046, "Co2": 0.05}}}, "structure": {"cell": {"a": 4.777, "c": 7.423}, "sites": [["Co", "4a", 0, 0, 0.25], ["Co", "8h", 0.213, 0.713, 0], ["Si", "4b", 0, 0.5, 0.25]], "relaxed_in": "r²SCAN", "starting_structure": "a calculated one from the Alexandria database"}, "ground_state": {"method": "r²SCAN", "program": "dft", "energy_above_hull_meV_per_atom": 107, "magnetic_order": "ferrimagnetic", "kind_of_order_is_decided_in_this_method": false}, "notes_on_the_results": {"notes": ["In the calculated order, spins are parallel out to 2.41 Å, and opposed in half of the Co1–Co2 pairs at 2.52 Å and in none of the Co2–Co2 pairs at 2.88 Å. An element's sites are numbered as they come in the structure. The real crystal's pattern can be another.", "Spin–orbit coupling is added to the collinear state by second variation. In r²SCAN the spin moments within atomic spheres are Co1 0.84; Co2 1.57 and −1.34 μB.", "The easy axis is c. Spins at right angles to it, along a, cost 0.0292 meV per magnetic atom more, so K = 0.331 MJ/m³, to within about 0.033 from the k-points and how they are summed.", "In meV per magnetic atom, the energy along a less that along c is made of +0.061 from spin–orbit coupling in second variation with smearing, +0.002 from removing the smearing and −0.034 from the dipolar fields between the atoms (without a sample's shape). Half the change in each element's spin–orbit energy is Co +0.060, Si +0.000. That splits what two elements cause together equally between them, and would add up to the first part if second order were exact.", "Orbital moments are means over a site's atoms, projected on orthogonalised (Löwdin) atomic orbitals, in second variation, and positive where parallel to the atom's spin.", "The dipolar part is summed over the spin density of the run without spin–orbit coupling. It leaves out each atom's field on itself, taking an atom to be all the points that lie nearest to it.", "In its projected form, r²SCAN sees the spin density only along the direction that is being tested, so a tilt of the spins away from that direction has no exchange field. Symmetry lets the spins cant when they lie along some of these directions. The projected form leaves out the energy of that canting, which can exceed the whole anisotropy, and reverse its sign.", "The finest k-mesh has 1,728 points. The directions' energies are summed on it by tetrahedra, which have no smearing but converge more slowly with the k-mesh. The density, the spin and orbital moments and the elements' shares have a Gaussian smearing of 0.1 eV. The PAW data and the cutoff, of 561 eV, are the defaults of the DFT code.", "The remaining notes are on the crystal's structure and ground state.", "The crystal lies 107 meV per atom above another structure of this formula, one built by analogy with a form of Fe₃Si, in space group Fm-3m.", "The magnetic order is undecided, since the lowest states are too close to rank with confidence.", "In its magnetic order, a distortion shifts atoms by up to 0.02 Å, which is averaged out in the structure that is given."]}, "run_times": {"this_property": ["r²SCAN single point (16 atoms, 216 k-points, spin-polarised): 42 s on 4 vCPUs (Intel Xeon).", "NumPy and SciPy, dipolar sum over the spin density: 12 s on 4 vCPUs (Intel Xeon).", "r²SCAN single point with force-theorem magnetic anisotropy, continued from the converged state (16 atoms, 216 k-points, 1,728-point k-mesh for the non-self-consistent bands, spin-polarised): 6.1 min on 4 vCPUs (Intel Xeon).", "Together these used 28 vCPU-minutes."]}}